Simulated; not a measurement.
{"formula": "BaTa2O6", "space_group": "P-31m", "property": "point defect", "of": {"defect": "interstitial O"}, "method": {"name": "HSE06 supercell at one k-point, with the atoms held where r²SCAN left them after a search in PBEsol, and corrected for its size", "program": "VASP 6.6.1, with our DFT code for the band gap and the permittivities, and pydefect 0.10.1 for the correction"}, "notes": ["Charges from 0 to −2 were calculated, in a supercell of 72 atoms whose images lie 10.7 Å apart. There, at one mean-value k-point, away from Γ, VASP relaxed nine defect structures with PBEsol, and then, with r²SCAN, the best at each charge that the defect held. A relaxation stops, often at its first step in the second functional, once it is predicted to gain under 4 meV more in the first or 8 meV in the second, and that gain is counted. One that runs out of steps may have up to 50 meV left. The size correction (after Kumagai and Oba) uses a static permittivity of 9.5 to 18.3 by axis.", "Only its likeliest places were calculated, so a lower one may have been missed. Only the nearest neighbours are listed, so longer bonds may be left out.", "In such a compound of Ta, HSE06's gap may be too wide as well as too narrow, and the levels' depths err with it.", "The remaining notes are on the crystal's structure and ground state.", "In a wide-gap oxide of Ti, V, Nb, Ta, Mo or W, the gap in r²SCAN is typically 0 to 15% below the measured edge of absorption, by our tests."], "caution": "Some of these results are doubtful; see the notes after them.", "values": {"host_band_gap_eV": 5.93, "stable_charges": [0, -2], "further_charges_may_be_stable": true, "transition_levels": [{"charges": "0/-2", "above_valence_band_eV": 2.83, "below_conduction_band_eV": 3.1}]}, "structure": {"cell": {"a": 5.351, "c": 5.679}, "sites": [["Ba", "1a", 0, 0, 0], ["Ta", "2d", "1/3", "2/3", 0.5], ["O", "6k", 0.3953, 0, 0.303]], "relaxed_in": "r²SCAN", "starting_structure": "a calculated one from the Alexandria database"}, "ground_state": {"method": "r²SCAN", "program": "our DFT code", "energy_above_hull_meV_per_atom": 17, "magnetic_order": "none"}, "notes_on_the_results": {"notes": ["VASP then ran HSE06 on three of the defect's structures and on the perfect cell, with the atoms held. Those are the states that were stable in r²SCAN or might become so, and the hybrid hasn't tested any other charge. The valence-band top is the perfect cell's highest level, moved by r²SCAN's step from its k-point to the true top, and the gap of 5.9 eV is HSE06's by our DFT code. These values leave out spin–orbit coupling, which narrows the ground state's gap by 0.05 eV.", "As the Fermi level rises through the gap, the defect's charge goes from 0 to −2. (0/−2) lies 2.83 eV above the valence-band top and 3.10 eV below the conduction-band bottom. It takes more than one electron at once (negative U), and there the charge −1 lies 0.13 eV higher. No positive state was found to be stable in the gap.", "Counting from the valence-band top, the study from r²SCAN's energies, in the same gap, has (0/−1) at 2.67 eV; (−1/−2) at 2.70 eV.", "At a charge of −2, it has 2 Ta at 2.06 Å, 3 O at 2.31 to 2.49 Å and 2 Ba at 2.79 Å, and one O atom has moved 0.8 Å away from it. At a charge of 0, it has 1 O at 1.50 Å.", "At a charge of 0, HSE06 leaves a force of 1.3 eV/Å, net of any in the perfect cell, on an atom, so that state might gain up to some tenths of an eV by relaxing.", "No run was made at a positive charge, since the search stops where PBEsol shows no level of the defect's own for more holes, so such a state isn't ruled out.", "The remaining notes are on the crystal's structure and ground state.", "The crystal lies 17 meV per atom above another structure of this formula, one built by analogy with a form of BaNb₂O₆, in space group Pbam."], "on_the_method": {"known_error": "This sort of defect wasn't checked systematically, but donors' levels deeper than 0.1 eV were 0.3 eV from measured ones on average, and anion vacancies' 0.5 eV."}}, "run_times": {"this_property": ["Our DFT code, r²SCAN single point (9 atoms, 81 k-points): 4 s on 4 vCPUs (AMD EPYC 9R45).", "Our DFT code, HSE06 single point with band energies (9 atoms, 4×4×4 k-mesh, bands at 5 k-points): 67 s on 16 vCPUs (Intel Xeon).", "Our DFT code, r²SCAN single point with band energies (9 atoms, 180 k-points, bands at 4 k-points): 8 s on 4 vCPUs (Intel Xeon 6975P-C).", "Our DFT code, r²SCAN DFPT Γ-point phonons, permittivity and Born charges with their ground state (9 atoms, 81 k-points, further k-points of its own for the field's response): 13 s on 16 vCPUs (AMD EPYC).", "pydefect, finite-size charge corrections, 8 runs: 2 to 4 s each on 4 vCPUs (AMD EPYC), summing to 22 s.", "Its runs, timed or not, include those on the perfect crystal, and the semilocal search for the defect's structures."]}}